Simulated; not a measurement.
{"formula": "CsNaTc2O8", "space_group": "R-3m", "property": "band gap", "method": {"name": "HSE06, without phonons or spin–orbit coupling, but for the values that name the coupling", "program": "dft"}, "notes": ["Coordinates of k are in the reciprocal axes of the conventional cell."], "values": {"band_gap_eV": 4.96, "gap_type": "indirect", "valence_top_at": "Γ", "conduction_bottom_at": "zone-boundary point k = (0, 0, 1.5)", "least_direct_gap_eV": 5.0, "least_direct_gap_at": "zone-boundary point k = (0, 0, 1.5)", "band_gap_with_spin_orbit_eV": 4.95}, "structure": {"cell": {"a": 5.918, "c": 20.998}, "sites": [["Cs", "3a", 0, 0, 0], ["Na", "3b", 0, 0, 0.5], ["Tc", "6c", 0, 0, 0.2245], ["O", "6c", 0, 0, 0.1431], ["O", "18h", 0.1583, 0.8417, 0.2511]], "relaxed_in": "r²SCAN", "starting_structure": "a calculated one from the Alexandria database"}, "ground_state": {"method": "r²SCAN", "program": "dft", "energy_above_hull_meV_per_atom": 21, "band_gap_eV": 3.91, "magnetic_order": "none"}, "notes_on_the_results": {"notes": ["The gap with spin–orbit coupling is HSE06's, less the 0.01 eV that the coupling takes from the gap in r²SCAN on this structure."], "on_the_method": {"known_error": "In our tests on 35 oxides of early transition metals to which it gave over 4 eV, HSE06's gap was always wider than the measured one, mostly an edge of absorption, by 1.0 eV on average."}}, "run_times": {"this_property": ["HSE06 single point with band energies (12 atoms, 25 k-points, bands at 3 k-points): 17 s on 16 vCPUs (Intel Xeon).", "r²SCAN+SOC single point with band energies (12 atoms, 50 k-points, with a search for the band edges over many further k-points): 10 s on 16 vCPUs (Intel Xeon).", "Together these used 7.2 vCPU-minutes.", "Of these, the runs added for a study of the band edges with spin–orbit coupling (methods run: r²SCAN+SOC) used 2.7 vCPU-minutes.", "A calculation may also rest on runs that weren't added for it."]}}